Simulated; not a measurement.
{"material": "amorphous Ti₄₅Ta₃₈Ba₁₇ oxide", "nominal_atomic_percent": {"Ba": 5.63, "O": 66.89, "Ta": 12.58, "Ti": 14.9}, "how_its_cells_were_made": "The learned potential PET-MAD-S 1.6 cooled 6 melts of about 98 atoms (starting temperature 4100 to 4400 K) at 90 to 97 K/ps, with its pressure corrected to DFT's, to 45% of their starting temperature, and then to 300 K in a few ps. VASP, in r²SCAN+rVV10 without spin, then relaxed each glass's atoms and volume at 0 K. Springs kept the hot anions from pairing. So fast a quench leaves more disorder than a real glass has, and the composition may really crystallise or unmix.", "cell": "Number 4 of 6. One cell's values scatter about the glass's.", "atoms_in_the_cell": {"Ba": 5, "O": 68, "Ta": 14, "Ti": 14}, "structure": {"method": "A learned potential's quench, last relaxed in r²SCAN+rVV10 by our DFT code.", "cubic_cell_side_angstrom": 11.121, "positions_angstrom": {"Ba": [[8.72, 5.3, 10.8], [5.3, 7.6, 7.78], [10.2, 1.65, 8.6], [2.87, 2.16, 3.96], [3.17, 9.38, 10.99]], "O": [[8.9, 2.8, 6.27], [7.91, 10.95, 9.09], [3.92, 5.64, 1.65], [5.59, 7.45, 2.54], [7.47, 2.9, 0.15], [0.42, 2.84, 6.23], [3.16, 6.66, 6.51], [1.86, 5.14, 3.35], [4.14, 1.8, 6.39], [10.92, 7.29, 8.19], [6.44, 1.41, 2.11], [0.59, 0.98, 0.45], [10.34, 0.47, 5.6], [5.76, 9.95, 1.01], [1.41, 5.22, 8.3], [2.72, 0.72, 9.84], [1.01, 10.11, 1.91], [9.64, 7.54, 5.72], [10.63, 9.95, 10.51], [6.96, 0.29, 6.35], [9.12, 0.71, 1.1], [10.35, 4.16, 4.18], [2.65, 7.91, 8.93], [8.72, 9.71, 4.84], [1.8, 3.15, 1.71], [5.42, 9.37, 9.62], [4.77, 9.59, 5.64], [2.61, 2.95, 8.0], [9.66, 3.47, 1.59], [1.3, 3.17, 10.19], [8.81, 7.8, 9.41], [3.1, 7.72, 4.13], [2.43, 5.87, 10.76], [3.07, 4.12, 5.78], [9.72, 5.32, 6.98], [3.78, 3.15, 10.75], [0.34, 5.37, 1.24], [5.95, 7.43, 5.12], [6.16, 4.1, 6.51], [3.54, 0.98, 1.49], [7.55, 6.06, 7.91], [0.96, 5.73, 5.76], [4.92, 0.65, 4.12], [6.74, 4.96, 2.37], [1.47, 0.34, 7.25], [0.24, 9.14, 4.21], [3.71, 9.73, 2.77], [5.87, 4.81, 10.81], [9.87, 10.03, 7.7], [8.59, 2.05, 3.65], [7.94, 7.46, 3.22], [1.95, 7.78, 1.8], [0.27, 2.09, 3.43], [4.34, 10.85, 7.69], [8.07, 5.35, 5.02], [7.02, 7.17, 0.6], [6.38, 9.77, 3.27], [1.35, 8.78, 6.6], [5.62, 1.06, 10.65], [4.78, 5.37, 4.28], [5.4, 2.6, 8.59], [4.14, 4.93, 8.45], [7.72, 8.62, 7.14], [2.07, 10.76, 4.63], [8.35, 3.56, 8.76], [10.45, 6.73, 3.53], [9.25, 9.27, 2.13], [7.95, 9.57, 0.02]], "Ta": [[6.71, 6.07, 3.98], [3.05, 5.88, 4.73], [8.16, 2.13, 1.72], [7.26, 8.72, 1.68], [0.72, 10.31, 5.76], [3.05, 0.99, 7.99], [9.09, 7.19, 7.55], [2.24, 1.89, 0.32], [1.63, 7.2, 7.65], [2.67, 4.43, 9.65], [8.01, 4.27, 7.12], [0.16, 3.94, 2.45], [10.04, 2.2, 4.81], [4.94, 8.69, 3.99]], "Ti": [[5.14, 0.17, 2.34], [2.13, 6.03, 1.51], [9.1, 9.57, 9.52], [9.56, 8.43, 3.81], [1.48, 4.12, 6.75], [8.35, 10.18, 6.53], [10.61, 10.68, 1.01], [6.46, 10.55, 10.31], [1.91, 9.18, 3.13], [5.22, 0.23, 5.97], [5.67, 5.83, 1.15], [4.61, 3.57, 7.25], [10.27, 5.86, 5.06], [5.71, 2.84, 10.37]]}}, "density": {"method": "The volume that VASP's r²SCAN+rVV10 gave after the learned potential's quench.", "known_error": "It was 4% from the measured density (root mean square) in 45 oxide glasses and dense films.", "g_per_cm3": 6.01}, "thermal_conductivity": {"method": "Calculated by the harmonic theory of Allen and Feldman, in r²SCAN+rVV10 without spin, by our plane-wave PAW DFT code. That relaxed the cell's atoms again at its volume, to 0.003 eV/Å, and found its force constants by perturbation theory, at 500 eV and Γ. They were interpolated to 4×4×4 wavevectors, with the long-ranged forces of the Born charges. A mode's diffusivity sums its couplings to the others by the heat flux, and we gave that sum's delta function a Gaussian's standard deviation of 1.1 meV, which is four spacings of the lower half of the modes. The modes have Bose–Einstein statistics, and the structure is frozen at every temperature. Anharmonicity, the long free paths of sound waves, any electrons' heat and a film's interfaces are left out.", "known_error": "It usually reads low, and it failed its check on films. For about 55 bulk oxide glasses at room temperature, it gave a median 0.8 of the measured value, and 0.65 to 1.1 for eight in ten. About a quarter of those were measured as diffusivities, which we multiplied by our own heat capacities. For 19 oxide and nitride films the median was 0.8 too, but that range was 0.5 to 1.6, and it predicted the changes between one laboratory's films no better than assuming none. In–Zn and In–Ga–Zn oxides read 0.45 to 0.75, and no oxide of Hf or Zr could be checked. Other temperatures are nearly unchecked, and the cold values can be much lower still, as Si₃N₄'s was at 100 K.", "cautions": ["Some of these results are doubtful; see the notes after them."], "at_300_k_w_per_m_k": 0.725, "along_x_y_and_z_at_300_k_w_per_m_k": [0.726, 0.686, 0.763], "by_temperature_w_per_m_k": {"100 K": 0.371, "150 K": 0.505, "200 K": 0.602, "250 K": 0.673, "300 K": 0.725, "400 K": 0.792, "500 K": 0.83, "600 K": 0.853}, "notes_on_the_results": {"cautions": ["In this cell, some interpolated modes away from Γ are imaginary, and are left out."]}}, "dielectric_response": {"method": "Perturbation theory in r²SCAN+rVV10 by our DFT code, on a shifted 2×2×2 mesh, with the ions' part from the harmonic modes at Γ. One soft mode can dominate that part in a cell.", "known_error": "These weren't themselves checked against measurements. In 356 oxide cells both constants were a median 2% above those of a method in VASP, whose static constant erred by about 25% against measured oxides. That one was 1.6 to 1.8 times too high for five of nine films with much La or Zr, and only 0.4 to 0.6 of the four highest measured constants, those of Nb₂O₅, SrTa₂O₆, LaLuO₃ and a bismuth borate.", "electronic_dielectric_constant": 4.49, "static_dielectric_constant": 26.8, "mean_born_charges_e": {"Ba": 2.92, "O": -2.51, "Ta": 6.08, "Ti": 5.08}}, "run_times": ["r²SCAN+rVV10 relaxation, perturbation theory with a field and Allen–Feldman sums in our DFT code (101 atoms): 595 s on 16 vCPUs (AMD EPYC)."]}